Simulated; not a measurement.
{"formula": "ZrSi2", "space_group": "Cmcm", "property": "relaxed structure and ground state", "method": {"name": "MS2", "program": "VASP 6.6.1", "in_general": "The crystal is relaxed with density functional theory in VASP, a plane-wave PAW code, using MS2, a meta-GGA functional, with spin. DFT starts from a learned potential's guess (PET-MAD or PET-OMat) where that lies near the starting structure, and from the starting structure too where the guess goes far. A few collinear magnetic orders are tried wherever a moment survives, and the relaxation keeps the starting symmetry unless such an order lowers it. All this is at 0 K, for perfectly ordered crystals, without zero-point energy, spin–orbit coupling, a Hubbard U or long-range dispersion forces. VASP gives the energies, forces and stresses, and our own optimiser moves the atoms and the cell, with the stress corrected for the finite cutoff. In our tests, runs on one structure settled in states up to 0.17 eV per atom apart, and volumes were up to 8% too small."}, "values": {"volume_Å3_per_atom": 16.62, "density_g_per_cm3": 4.91, "formation_energy_eV_per_atom": -0.562, "band_gap_eV": 0.0, "magnetic_order": "none"}, "structure": {"cell": {"a": 3.69, "b": 14.802, "c": 3.651}, "sites": [["Zr", "4c", 0, 0.1059, 0.25], ["Si", "4c", 0, 0.4475, 0.25], ["Si", "4c", 0, 0.7494, 0.25]], "relaxed_in": "MS2", "starting_structure": "a measured one from the Crystallography Open Database", "before_relaxation": {"space_group": "Cmcm", "cell": {"a": 3.706, "b": 14.735, "c": 3.672}, "sites": [["Zr", "4c", 0, 0.1054, 0.25], ["Si", "4c", 0, 0.4478, 0.25], ["Si", "4c", 0, 0.7504, 0.25]]}}, "measured": ["Measured at an unlisted temperature: a = 3.706 Å, b = 14.735 Å and c = 3.672 Å (Zatorska et al., Journal of Alloys and Compounds 346, 154, 2002; COD 1532424). The relaxed volume is 0.6% smaller. In the measured cell, the relaxed fractional coordinates put every atom within 0.02 Å of its measured place."], "notes_on_the_results": {"notes": ["Relaxed ZrSi₂: space group Cmcm, 6 atoms in the primitive cell, 16.62 Å³ per atom, 4.91 g/cm³", "Neighbours: Zr has 10 Si (4 at 2.71, 4 at 2.81 and 2 at 2.98 Å) and 6 Zr (2 at 3.63, 2 at 3.65 and 2 at 3.69 Å). Si1 has 2 Si at 2.40 Å (99° apart) and 6 Zr (4 at 2.71 and 2 at 2.98 Å). Si2 has 4 Si at 2.60 Å and 4 Zr at 2.81 Å.", "Formation energy: −0.562 eV per atom, from hcp Zr (space group P6_3/mmc) and Si (space group Fd-3m).", "Magnetism: no moments. No lower state came from starting with parallel spins.", "Band gap (MS2): none, so it is a metal. Its electrons could fill whole bands, but these overlap the next by at least 0.91 eV. The density of states at the Fermi level, averaged over about 0.1 eV, is 0.22 per eV per atom."]}, "run_times": {"this_calculation": ["VASP, MS2 single point, 4 runs (6 atoms): from 43 s (280 k-points, light settings) to 1.7 min (280 k-points, spin-polarised, light settings) on 4 vCPUs (AMD EPYC), summing to 4.8 min.", "The learned potential PET-OMat, finite-difference Hessian to precondition DFT's relaxation, 2 runs (6 atoms): 9 s each on 4 vCPUs.", "VASP, MS2 relaxation (6 atoms, 216 k-points, 4 steps): 2.5 min on 4 vCPUs (AMD EPYC).", "VASP, MS2 relaxation (6 atoms, 448 k-points, 3 steps): 1.9 min on 16 vCPUs (AMD EPYC).", "VASP, MS2 single point with band energies (6 atoms, 448 k-points, bands at 220 k-points): 2.1 min on 16 vCPUs (AMD EPYC).", "Together these used 96 vCPU-minutes."]}}